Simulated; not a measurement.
{"formula": "La2O2(SO4)", "space_group": "C2/c", "property": "sound speeds, the Debye temperature, and rough estimates of the thermal conductivity", "method": {"name": "Christoffel's equation for sound, starting from the crystal as relaxed in revPBE", "program": "dft", "run_in": "revPBE", "by_quantity": ["Debye temperature, longitudinal speed of sound, transverse speed of sound: revPBE, from the elastic constants"], "in_general": "The elastic constants, from strained cells in the ground state's own method, give the speeds and the Debye temperature. Cahill's model gives the conductivity of a glass, and Slack's formula a rough one for the crystal, with no scattering calculated and the anharmonicity guessed from Poisson's ratio. In our test on 51 measured crystals, with r²SCAN's elastic constants, Slack's was typically off by a factor of 2.6, either way. The ground state's own program gives the stresses. Our own scripts fit the elastic constants to them, and apply the published formulas."}, "values": {"longitudinal_sound_speed_of_a_polycrystal_in_km/s": 5.06, "shear_sound_speed_of_a_polycrystal_in_km/s": 2.49, "Debye_mean_of_the_sound_speeds_in_km/s": 2.77, "highest_sound_speed_in_any_direction_in_km/s": 5.36, "lowest_sound_speed_in_any_direction_in_km/s": 1.97, "acoustic_impedance_of_a_polycrystal_in_MRayl": 26.2, "Debye_temperature_from_the_elastic_constants_in_K": 339, "least_lattice_thermal_conductivity_at_300_K_by_Cahill's_model_in_W/(m_K)": 0.85, "lattice_thermal_conductivity_at_300_K_by_Slack's_formula_in_W/(m_K)": 1.5}, "structure": {"cell": {"a": 14.604, "b": 4.361, "c": 8.542, "beta": 107.18}, "sites": [["La", "8f", 0.1688, 0.0036, 0.0842], ["S", "4e", 0, 0.4366, 0.25], ["O", "8f", 0.0007, 0.2345, 0.3935], ["O", "8f", 0.0889, 0.3727, 0.7938], ["O", "8f", 0.248, 0.4869, 0.6241]], "relaxed_in": "revPBE", "starting_structure": "a calculated one from the Materials Project"}, "notes_on_the_results": {"notes": ["Sound, from the elastic constants by the DFT code's revPBE: in a polycrystal 5.06 km/s lengthwise and 2.49 in shear, from a bulk modulus of 89.9 GPa, a shear modulus of 32.1 GPa and a density of 5.19 g/cm³. Its acoustic impedance is 26.2 MRayl.", "The three waves' speeds in km/s are 5.04, 2.41 and 2.05 along a; 5.08, 3.15 and 1.97 along b; 5.13, 3.15 and 2.44 along c. Over all directions they range from 1.97 to 5.36.", "Debye temperature: 339 K, from a mean speed of 2.77 km/s, which is over the single crystal's directions and weights the slowest waves most.", "Cahill's model gives 0.85 W/(m K) at 300 K for the conductivity that its lattice would have as a glass, which is roughly the least that it could have.", "Slack's formula gives 1.5 W/(m K) at 300 K, for 18 atoms in the primitive cell and a Grüneisen parameter of 2.05, which is only guessed from Poisson's ratio, 0.34. No scattering of phonons was calculated."]}, "run_times": {"this_calculation": ["revPBE relaxation in a fixed cell for the elastic constants, 9 runs (18 atoms, 80 k-points): from 8 s (5 steps) to 24 s (7 steps) on 16 vCPUs, summing to 2.4 min."]}}